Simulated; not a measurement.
{"formula": "CrTiVO6", "space_group": "P4_2nm", "property": "effective masses", "method": {"name": "r²SCAN+U without spin–orbit coupling or phonons, as the bare bands' conductivity masses, averaged over each edge's carriers at 300 K", "program": "The DFT code and BoltzTraP2 26.3.1", "known_error": "We have no test on magnets, whose masses depend strongly on the functional and the U."}, "notes": ["A carrier's mass is the harmonic mean over directions.", "The distance to the next band is the least at one k-point, among the states within 0.1 eV of the edge.", "A density-of-states mass is that of one band with both spins which would hold as many carriers.", "The moments are held in their order, which a real crystal may have lost at 300 K. Another order, even of nearly the same energy, can halve or double a heavy mass.", "These masses can depend strongly on the U, and with the same U two codes differed by a quarter in one of our tests. Real carriers in such a crystal may hop as small polarons, which are left out.", "Coordinates of k are in the reciprocal axes of the conventional cell.", "The remaining notes are on the crystal's structure and ground state.", "In our tests on oxides, the gap in r²SCAN with a U missed measured ones by 0.5 eV on average, and was about as often too wide as too narrow.", "r²SCAN+U can choose the wrong magnetic order, or give one to a crystal that really has none."], "caution": "Some of these results are doubtful; see the notes after them.", "values": {"electron_mass_mₑ": 1.9, "electron_masses_by_direction_mₑ": {"in the ab plane": 2.1, "along c": 1.5}, "electron_density_of_states_mass_mₑ": 1.3, "effective_density_of_conduction_states_at_300_K_per_cm3": 3.5e+19, "conduction_bottom_at": "Γ", "distance_to_the_next_conduction_band_of_its_spin_eV": 0.0, "distance_to_the_conduction_bottom_of_the_other_spin_eV": 0.36, "hole_mass_mₑ": 2.3, "hole_masses_by_direction_mₑ": {"in the ab plane": 1.8, "along c": 4.5}, "hole_density_of_states_mass_mₑ": 2.9, "effective_density_of_valence_states_at_300_K_per_cm3": 1.2e+20, "valence_top_at": "near k = (0.5, 0.5, 0.24)", "distance_to_the_next_valence_band_of_its_spin_eV": 0.0, "distance_to_the_valence_top_of_the_other_spin_eV": 0.63}, "structure": {"cell": {"a": 4.545, "c": 8.716}, "sites": [["Cr", "2a", 0, 0, 0], ["Ti", "2a", 0, 0, 0.3275], ["V", "2a", 0, 0, 0.6636], ["O", "4c", 0.1932, 0.1932, 0.511], ["O", "4c", 0.1927, 0.1927, 0.8279], ["O", "4c", 0.2019, 0.2019, 0.1706]], "relaxed_in": "r²SCAN+U (U = 1 eV on Cr, 1.4 eV on Ti and 1 eV on V)", "starting_structure": "a calculated one from the Alexandria database"}, "ground_state": {"method": "r²SCAN+U", "program": "dft", "energy_above_hull_meV_per_atom": 52, "magnetic_order": "ferromagnetic"}, "notes_on_the_results": {"notes": ["HSE06 puts the conduction bottom near k = (0.2, 0, 0), so the electrons' masses may differ from these.", "HSE06 puts the valence top at A, so the holes' masses may differ from these.", "The gap of these bands, 0.74 eV, is well under HSE06's, 1.81, but HSE06 can overstate the gaps of such compounds, so either may be the nearer."]}, "run_times": {"this_property": ["r²SCAN+U single point with band energies, 6 runs (18 atoms, 256 k-points, spin-polarised): from 19 s (bands at 36 k-points) to 60 s (bands at 320 k-points) on 16 vCPUs (AMD EPYC), summing to 4.0 min.", "BoltzTraP2, band interpolation and Boltzmann transport (18 atoms, 10 bands, 501 irreducible k-points): 16 s on 4 vCPUs (Intel Xeon).", "Together these used 64 vCPU-minutes."]}}